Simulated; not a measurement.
{"formula": "Mg6Ag10Zn", "space_group": "P-31m", "property": "optical response and colour of a metal", "method": {"name": "r²SCAN", "program": "dft", "known_error": "In our tests on 21 metals, its reflectance near 633 nm missed the measured one by 4 percentage points in the median, but by 19 to 28 in copper, TiN and AuAl₂, and in an earlier test by 38 in VN."}, "notes": ["The spectrum is that of independent particles, without local fields or spin–orbit coupling. The free electrons' damping isn't calculated, but taken as 0.1 eV. The transitions between bands are smeared by 0.1 eV, and their lifetimes, which would smooth peaks and dips, are left out.", "A reflectance is a flat surface's at normal incidence, and the colour is that of its mirror reflection in daylight. They and ε are means over polarisations. The film is free-standing and has that mean ε, and the sunlight is AM1.5G. The sphere is far smaller than the wavelength, and a value for a range is a mean over photon energy. The dip is the lowest clear local minimum from 390 to 750 nm, and its place is only rough.", "r²SCAN puts the filled d bands of Ag too high, so any transitions from them begin too low, in a true metal by some tenths of an eV.", "The lowest plasmon is taken as the first energy at which ε₁ rises through zero with an ε₂ under 2, or under 5 if that zero is sharp. The strongest peak of energy loss can lie far higher."], "values": {"unscreened_plasma_energy_of_free_electrons_eV": 7.05, "least_unscreened_plasma_energy_over_polarisations_eV": 6.93, "polarisation_of_plasmon_and_onset": "none, as they are those of the mean ε", "lowest_plasmon_eV": 7.96, "interband_onset_eV": null, "reflectance_percent": {"450 nm": 79, "550 nm": 75, "633 nm": 79, "650 nm": 80}, "permittivity_at_633_nm": {"ε1": -15, "ε2": 9.3}, "dip_in_reflectance": {"wavelength_nm": 520, "reflectance_percent": 73}, "interband_ε2": {"0.5 eV": 114, "0.75 eV": 40, "1 eV": 19, "1.25 eV": 11, "1.5 eV": 7.6, "2 eV": 8.8, "3 eV": 3.8, "5 eV": 2.8}, "plasmonic_quality_−ε1/ε2_at_633_nm": 1.7, "colour_CIELAB": {"L*": 89, "a*": 3, "b*": -2, "C*": 4}, "sunlight_absorbed_by_an_opaque_piece_percent": 15, "daylight_through_a_10_nm_film_percent": 32, "width_of_hyperbolic_range_eV": 0.0, "absorption_of_a_small_sphere_in_water_um2_per_um3": {"400 to 700 nm": 16, "700 to 1350 nm": 1.5}, "mean_interband_ε2_from_800_to_2500_nm": 30}, "structure": {"cell": {"a": 7.946, "c": 5.618}, "sites": [["Mg", "6k", 0.3513, 0, 0.1802], ["Ag", "2c", "1/3", "2/3", 0], ["Ag", "2d", "1/3", "2/3", 0.5], ["Ag", "6k", 0.2979, 0, 0.6697], ["Zn", "1a", 0, 0, 0]], "relaxed_in": "r²SCAN", "starting_structure": "a calculated one from the Alexandria database"}, "ground_state": {"method": "r²SCAN", "program": "dft", "energy_above_hull_meV_per_atom": 88, "magnetic_order": "none"}, "notes_on_the_results": {"notes": ["The free electrons' plasma energy is 7.05 eV (7.1 across c and 6.9 along c). With the transitions between bands, the lowest plasmon lies at 7.96 eV, where the mean ε₁ rises through zero and ε₂, with the free electrons' part, is 1.4. By axis, the lowest plasmons are: 7.97 eV across c and 7.91 eV along c.", "Up to 8 eV, the mean ε₂ of the transitions between bands has local peaks of 9.4 at 2.2 eV and 3.1 at 4.2 eV. It is already over 1 at 0.3 eV, the lowest energy that is looked at, so no onset is given. A clear window, in which it stays under 1 just above the plasmon, is looked for only where the plasmon lies under 5 eV.", "At 633 nm, depending on the polarisation, it reflects 77% across c and 81% along c, a contrast of 4 points.", "The absorption of a small sphere of it in water has no strong, clear peak between 0.5 and 5 eV, but rises to 149 μm² per μm³ by 5 eV. The sphere's plasmon needs ε₁ near −3.5 and a small ε₂.", "From 7.91 eV to 7.97 eV, ε₁ is negative for one polarisation and positive for another. But to count as hyperbolic it has to be larger in size than ε₂ in both, and no such range is 0.05 eV wide. Within that stretch it comes nearest at 7.95 eV, where ε is −0.01 + 1.4i across c and 0.01 + 1.5i along c."]}, "run_times": {"this_property": ["r²SCAN single point with independent-particle optics (17 atoms, 288 k-points, 224 bands, k·p interpolation between the k-points): 1.9 min on 16 vCPUs (Intel Xeon)."]}}